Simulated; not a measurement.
{"formula": "Ag4Ni3Sb2O10", "space_group": "C2/m", "property": "effective masses", "method": {"name": "r²SCAN+U without spin–orbit coupling or phonons, as the bare bands' conductivity masses, averaged over each edge's carriers at 300 K", "program": "The DFT code and BoltzTraP2 26.3.1", "known_error": "We have no test on magnets, whose masses depend strongly on the functional and the U."}, "notes": ["A carrier's mass is the harmonic mean over directions.", "The distance to the next band is the least at one k-point, among the states within 0.1 eV of the edge.", "The masses are averaged over magnetic domains.", "The moments are held in their order, which a real crystal may have lost at 300 K. Another order, even of nearly the same energy, can halve or double a heavy mass.", "These masses can depend strongly on the U, and with the same U two codes differed by a quarter in one of our tests. Real carriers in such a crystal may hop as small polarons, which are left out.", "The remaining notes are on the crystal's structure and ground state.", "In our tests on oxides of divalent Mn or Ni, the gap in r²SCAN with a U was mostly too narrow, by up to 1.8 eV.", "r²SCAN+U can choose the wrong magnetic order, or give one to a crystal that really has none."], "caution": "Some of these results are doubtful; see the notes after them.", "structure": {"cell": {"a": 5.312, "b": 15.271, "c": 6.505, "beta": 105.9}, "sites": [["Ag", "4g", 0, 0.1002, 0], ["Ag", "4g", 0, 0.3019, 0], ["Ni", "2c", 0, 0, 0.5], ["Ni", "4h", 0, 0.1999, 0.5], ["Sb", "4h", 0, 0.3992, 0.5], ["O", "4i", 0.3996, 0, 0.6651], ["O", "8j", 0.1065, 0.3039, 0.334], ["O", "8j", 0.1238, 0.1, 0.3352]], "relaxed_in": "r²SCAN+U (U = 2.4 eV on Ni)", "starting_structure": "a guess, made by putting other elements into another crystal's structure, and relaxing or resizing it with learned potentials"}, "values": {"electron_mass_mₑ": 0.44, "electron_masses_by_direction_mₑ": {"normal to the ab plane": 0.33, "along b": 0.51, "along a": 0.55}, "electron_density_of_states_mass_mₑ": 0.45, "effective_density_of_conduction_states_at_300_K_per_cm3": 7.5e+18, "distance_to_the_next_conduction_band_of_its_spin_eV": 1.58, "hole_mass_mₑ": 1.7, "hole_masses_by_direction_mₑ": {"at 15° from the normal to the bc plane": 0.89, "at 15° from c": 2.4, "along b": 3.9}, "hole_density_of_states_mass_mₑ": 2.4, "effective_density_of_valence_states_at_300_K_per_cm3": 9.6e+19, "distance_to_the_next_valence_band_of_its_spin_eV": 0.02}, "ground_state": {"method": "r²SCAN+U", "program": "dft", "energy_above_hull_meV_per_atom": 0, "magnetic_order": "antiferromagnetic"}, "notes_on_the_results": {"notes": ["The gap of these bands, 1.12 eV, is well under HSE06's, 2.04, but HSE06 can overstate the gaps of such compounds, so either may be the nearer.", "The magnetic cell is twice as large as the crystal's primitive cell. That folds the bands, so the next band can be the same one, brought from another wavevector."]}, "run_times": {"this_property": ["r²SCAN+U single point with band energies, 9 runs (38 atoms, 96 k-points, spin-polarised): from 1.7 min (bands at 62 k-points) to 3.8 min (bands at 160 k-points) on 16 vCPUs (AMD EPYC), summing to 25 min.", "BoltzTraP2, band interpolation and Boltzmann transport (38 atoms, 8 bands, 581 irreducible k-points): 8 s on 4 vCPUs (AMD EPYC).", "Together these used 6.7 vCPU-hours."]}}